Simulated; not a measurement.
{"formula": "Sc3Co6Si2", "space_group": "Im-3m", "property": "Bader charges", "method": {"name": "r²SCAN, with Bader's analysis of the density", "program": "our DFT code", "known_error": "In our tests on over 100 crystals, our DFT code's and VASP's mean charges of an element differed by 0.01 e in the median, and by about 0.3 e at most, in perchlorates, where our DFT code's match a calculation with all the electrons."}, "notes": ["A Bader charge is not an oxidation state: in a salt it's usually smaller, and in an alloy it also counts how the atoms share the space.", "Our own script averages the atoms' charges, and gives any maximum of the density on a bond between two like atoms of a non-metal or metalloid to those atoms.", "Electrons between the atoms, as in an electride, count as an atom's unless the density has a maximum there.", "The remaining notes are on the crystal's structure and ground state.", "r²SCAN puts the magnetic metals Cr, Fe and Co too low in energy beside many of their compounds, so one that has been made can seem unstable, most of all where that element is among its competing phases.", "r²SCAN can give a metal moments that are too large, or that the real one lacks, and can choose the wrong order."], "structure": {"cell": {"a": 8.443}, "sites": [["Sc", "12e", 0.2839, 0, 0], ["Co", "24h", 0, 0.3378, 0.3378], ["Si", "8c", 0.25, 0.25, 0.25]], "relaxed_in": "r²SCAN", "starting_structure": "a calculated one from the Alexandria database"}, "values": {"mean_charges_e": {"Sc": 1.46, "Co": -0.51, "Si": -0.51}, "mean_basin_volumes_Å3": {"Sc": 11.6, "Co": 13.2, "Si": 17.0}, "electrons_outside_the_atoms_per_formula_unit": 0.27}, "ground_state": {"method": "r²SCAN", "program": "our DFT code", "energy_above_hull_meV_per_atom": 20, "magnetic_order": "ferromagnetic"}, "notes_on_the_results": {"notes": ["The density has maxima away from the nuclei, whose 0.27 electrons per formula unit belong to no atom."]}, "run_times": {"this_property": ["Our DFT code, r²SCAN single point with Bader charges (22 atoms, 7×7×7 k-mesh, spin-polarised): 47 s on 16 vCPUs (AMD EPYC)."]}}